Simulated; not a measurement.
{"title": "H₂O₂ breaking the Si–C back bond of (*C)₃SiH, on 4H-SiC(0001), with one H on each top Si atom", "sort": "cleavage of a back bond", "process": "chemical etching, by neutral molecules or atoms in a vacuum, with no ions, light or solvent", "equation": "(*C)₃SiH + H₂O₂(g) → (*C)₂SiH(OH) + *C(OH)", "notation": "A star marks an atom that is bound to the rest of the solid, a dot a dangling bond, and (g) one molecule or atom in the gas.", "surface": "4H-SiC(0001), with one H on each top Si atom.", "molecules": ["H₂O₂, hydrogen peroxide"], "series": [{"series": "A molecule breaks one of a surface atom's bonds (the proton's relay: none; the surface: 4H-SiC(0001), with one H on each top Si atom; the site: 1; the bond: to *C (a back bond); the atom's end groups: H; the atom's bonds to the solid: 3)", "what_changes": "the etchant", "here": "H₂O₂"}, {"series": "A molecule breaks one of a surface atom's bonds (the etchant: H₂O₂; the proton's relay: none; the atom's end groups: H; the atom's bonds to the solid: 3; the kind of bond: one to the solid)", "what_changes": "the surface and its site, and where an atom has unlike bonds the one that breaks", "here": "4H-SiC(0001), with one H on each top Si atom; site 1; (*C)₃SiH; bond to *C (a back bond)"}], "method": {"slab": "The slab was cut from the bulk crystal, with 4 bilayers and an H-capped back. The lowest bilayer and its H are held. For this record DFT relaxed all but the 36 held atoms of the slab's 120 (Si₄₈C₄₈H₂₄), in a periodic cell of 10.65 by 10.65 Å at 120° (0.98 nm²) that is 27.5 Å high. The cell's sides and the held atoms' places were set beforehand, with our DFT code, another plane-wave PAW code.", "dft": "Plane-wave PAW DFT in VASP 6.6.1, with a cutoff of 500 eV, the Γ point alone, Gaussian smearing of 0.01 eV and a dipole correction. Each gas is one molecule in a box, at the same cutoff. The PAW datasets are VASP's C_GW_new, H_GW, O_GW_new and Si, whose projectors are applied in real space on slabs. Structures were converged on r²SCAN+rVV10's own forces, to 0.03 eV/Å unless a doubt says otherwise, by our optimiser, in which a learned potential only chooses the next point. Each energy is then a single point from a fresh start, with its total moment held at a whole number. Where a closed shell on a slab had orbitals that polarise easily, or a narrow gap, a start with opposed moments was tried too, and a triplet if that won, if the gap was narrow or, in r²SCAN+rVV10, if one atom had filled and empty levels close together. A molecule with a small gap was tried at other total moments. Other methods began from r²SCAN+rVV10's moments, and on a slab kept an open shell's total. The lowest state is given, and that search can miss a lower one. The values in HSE06-D3(BJ), rev-vdW-DF2 and RPBE are such single points on r²SCAN+rVV10's structures, and not those methods' own minima or saddles. RPBE has no dispersion term, so can put a state that dispersion binds, as it does a large adsorbed molecule, far too high. Short launches in RPBE start each run, seed its spins, and print the charges of r²SCAN+rVV10's orbitals, which they then hold still. Their energies and forces, of which VASP can warn, aren't used. HSE06's exact exchange is on VASP's coarser grid (PRECFOCK = Fast), which by an estimate puts about 1% of such cases off by 0.02 to 0.05 eV, or over 10% of a small value.", "search": "Paths were searched with the potential PET-MAD (PET-MAD-S 1.6, learned from r²SCAN without spin), with D3(BJ) added. From 3 choices of reacting atoms it relaxed 112 poses with the bonds half made, tried to climb from 18 of them to saddles, and drove the bonds from 10 other starts, and found 8 paths, repeats included. 2 of the lowest paths were then tried in DFT. The record gives one that runs downhill from the gas if there is one, and otherwise the lowest, preferring those without side reactions. Each saddle has a negative curvature in DFT, and was followed down on both sides. A lower path, or another reaction altogether, may exist. Any barrier between the gas and the path's start wasn't searched for in DFT. Beside those counts, a second search from 35 new starts, with another learned potential, offered DFT no further path. Paths that begin after some other reaction were refused. The lowest product was also sought by a second search, from new starts. Products with no other broken bond were also sought from every side of the bond. A further try sought open lines along which to lead the etchant to the bond, but none looked promising in PET-MAD, so DFT followed none.", "zero_point_terms": "They are harmonic, from the vibrations of 14 atoms at and around the reacting bonds, with all the others held. DFT's are from central differences of 0.03 Å, which soften the turning of an X–H, so that a free H₂'s or HF's reads up to about 200i cm⁻¹. "}, "known_errors": ["Where 17 saddles from the same search were set against experiments, mostly for small molecules on silicon and metals, r²SCAN+rVV10's energy from the gas was off by 0.38 eV on average (70% of their mean size), and too low in 16. Against seven measured activation energies of eliminations from silanes, halodisilanes and germanes in the gas, r²SCAN+rVV10 with zero-point terms was off by 0.18 eV on average (8%), and missed our mark on the changes between like reactions (0.28 eV off, or about 100% of their mean size). On those molecules ωB97M-V (7%) and CCSD(T) (5%) met our marks. The highest step of one atom's removal didn't predict the measured activation energies of eight whole etches of Si and SiO₂, and missed our mark. Three of those, all by halogens or their atoms, had a stage for which no path to a stable product was found, and the other five were off by 0.8 eV on average (about 80%). These checks, and any counts of repeated searches, are from calculations in our DFT code, another code. The quickest 26 of 28 steps that were searched afresh in both codes had the same sort of outcome, though in one a search found only a part of the path. Their r²SCAN+rVV10 barriers and other energies differed by a mean 0.018 eV (under 2%), and by at most 0.05 eV but for two reaction energies (0.13 and 0.28 eV), whose searches probably found different products. The other 2 weren't compared.", "In a random 44 steps with a whole barrier, a harder search from another seed moved that by a mean 0.04 eV (3%), and lowered no highest saddle by over 0.05 eV, but in two it found only a barrier 0.3 or 0.5 eV (5 or 48%) higher. Of eight with a partial or stray path, it lowered one by 1.05 eV (75% of those barriers' mean). Of 11 with no barrier, it gave a saddle in one. ", "Energies are electronic ones, extrapolated to no smearing, with no zero-point, thermal or entropy terms and no spin–orbit coupling. They hold for this slab and coverage, and the slab's size wasn't varied for this case."], "doubts": ["In this step both of the molecule's halves form new bonds. A step in which one atom is taken and the rest escapes as a radical wasn't searched, and may be easier.", "Some of these results are doubtful; see the notes after them."], "reacting_bonds": {"mechanism_searched": "The reacting Si atom gains OH, and the C atom from which it parts gains OH.", "site_and_mechanism": "directly", "bonds_to_form": ["Si85–O121", "C82–O122"], "bonds_to_break": ["O121–O122", "Si85–C82"]}, "outcome": "Two saddles were found on the path. The etchant first binds elsewhere (H119–O121), so the path includes its moves there and back.", "values": [{"quantity": "barrier, for a part of the step, with further reactions", "definition": "The energy of saddle 2 less that of intermediate 1. It's the path's largest rise from a minimum to a later saddle. It isn't that of the equation as written, since other bonds have changed too (in intermediate 1, Si95–O121, H119–O121 and O122–H123 formed, and Si95–H119 and O121–H123 parted).", "eV": {"r²SCAN+rVV10": 5.44, "HSE06-D3(BJ)": 5.75, "rev-vdW-DF2": 5.18, "RPBE": 5.7}}, {"quantity": "saddle's energy from the gas, for a part of the step", "definition": "The energy of saddle 1 less that of the reactants apart. It's negative where the saddle lies below the gas's level. Each method takes its own largest such value, among the sound states that it calculated, so in RPBE it's from the reactants apart to saddle 2.", "eV": {"r²SCAN+rVV10": 0.9, "HSE06-D3(BJ)": 1.29, "rev-vdW-DF2": 0.75, "RPBE": 1.55}}, {"quantity": "reverse barrier, for a part of the step, with further reactions", "definition": "The energy of saddle 1 less that of intermediate 1. It's the largest such rise on the way back from the path's end. It isn't that of the equation as written, since other bonds have changed too (in intermediate 1, Si95–O121, H119–O121 and O122–H123 formed, and Si95–H119 and O121–H123 parted).", "eV": {"r²SCAN+rVV10": 5.74, "HSE06-D3(BJ)": 6.08, "rev-vdW-DF2": 5.28, "RPBE": 5.31}}, {"quantity": "adsorption energy", "definition": "The energy of the path's start less that of the reactants apart. It's negative where the gas binds, before it reacts. Only places near the reacting sites were searched.", "eV": {"r²SCAN+rVV10": -0.17, "HSE06-D3(BJ)": -0.17, "rev-vdW-DF2": -0.16, "RPBE": 0.06}}, {"quantity": "reaction energy", "definition": "The energy of the path's end less that of the reactants apart. It's negative where the step releases energy. The product is the minimum in which this path ends, and may not be the lowest.", "eV": {"r²SCAN+rVV10": -0.3, "HSE06-D3(BJ)": -0.29, "rev-vdW-DF2": -0.05, "RPBE": 0.88}}], "notes": ["Where two minima follow each other on the path, the saddle between them wasn't located. They can differ in conformation or in bonding.", "A separate search over sites and conformers found no product of this equation alone that lies more than 0.05 eV below this path's.", "No rate is given, since the barrier or the vibrations that were calculated don't support one."], "states": {"about": "All of these are r²SCAN+rVV10's, unless a key names another method. An atom's number is its place in the cell, and a bonded neighbour is any atom within about 1.3 times the sum of the covalent radii, which at a saddle can be a mere contact. Energies count from the surface before the step, with any arriving gas far away. An imaginary wavenumber is from DFT's curvature along a direction that the optimiser's model gave, so its size is roughly a lower limit. Stiff vibrations are the harmonic ones above 1300 cm⁻¹, of the atoms around the reacting bonds alone. An atom's moment is that within its Voronoi cell. A slab's gap and edges are those of the whole thin slab at its k-points, surface states and underside included, so they aren't the material's own. Where a molecule has no bound empty level, its LUMO is a state of its box. The dipole is the whole cell's, and is positive where its positive end is on top. Bader's charges are from VASP's smooth valence density, in basins that critic2 found, and in tests lay up to 0.23 e from those of our DFT code (about 6% of Si's, and 10% of H's). ", "in_order": [{"state": "the surface before the step", "is": "a minimum", "lengths_Å": {"Si85–C82": 1.88}, "stiff_vibrations_per_cm": [2173, 2173, 2183], "bonded_neighbours_Å": {"C82": "Si85 1.88, Si96 1.88, Si94 1.88, Si70 1.89", "Si85": "H109 1.49, C82 1.88, C83 1.88, C73 1.88"}, "bader_charges_e": {"C82": -2.76, "Si85": 2.73}, "gap_eV": {"r²SCAN+rVV10": 2.84, "HSE06-D3(BJ)": 3.44}, "band_edges_from_the_vacuum_eV": {"r²SCAN+rVV10": {"highest_filled": -6.13, "lowest_empty": -3.29}, "HSE06-D3(BJ)": {"highest_filled": -6.51, "lowest_empty": -3.07}}, "dipole_e_Å": -1.04}, {"state": "the arriving gas", "is": "a molecule of H₂O₂", "lengths_Å": {"O121–O122": 1.45}, "stiff_vibrations_per_cm": [1326, 1430, 3721, 3733], "bonded_neighbours_Å": {"O121": "H123 0.97, O122 1.45", "O122": "H124 0.97, O121 1.45"}, "bader_charges_e": {"O121": -0.62, "O122": -0.62}, "homo_lumo_gap_eV": {"r²SCAN+rVV10": 5.91, "HSE06-D3(BJ)": 7.35}}, {"state": "the path's start", "is": "a minimum", "energy_eV": -0.17, "lengths_Å": {"Si85–O121": 4.21, "C82–O122": 4.31, "O121–O122": 1.45, "Si85–C82": 1.88}, "stiff_vibrations_per_cm": [1333, 1419, 2160, 2196, 2205, 3642, 3712], "bonded_neighbours_Å": {"C82": "Si94 1.88, Si96 1.88, Si85 1.88, Si70 1.89", "Si85": "H109 1.49, C73 1.88, C83 1.88, C82 1.88", "O121": "H123 0.97, O122 1.45", "O122": "H124 0.97, O121 1.45"}, "bader_charges_e": {"C82": -2.75, "Si85": 2.72, "O121": -0.62, "O122": -0.62, "sum over the atoms from the gas": -0.02}, "gap_eV": {"r²SCAN+rVV10": 2.84, "HSE06-D3(BJ)": 3.44}, "dipole_e_Å": -1.05}, {"state": "saddle 1", "is": "a saddle", "energy_eV": 0.9, "lengths_Å": {"Si85–O121": 3.23, "C82–O122": 4.36, "O121–O122": 1.9, "Si85–C82": 1.88}, "angles_deg": {"O122–O121–Si85": 96, "C82–Si85–O121": 96, "O121–O122–C82": 64, "Si85–C82–O122": 64}, "imaginary_wavenumber_per_cm": 639, "stiff_vibrations_per_cm": [2196, 2230, 2237, 3690, 3762], "bonded_neighbours_Å": {"C82": "Si94 1.88, Si96 1.88, Si85 1.88, Si70 1.89", "Si85": "H109 1.48, C73 1.88, C82 1.88, C83 1.89", "O121": "H123 0.97, H119 1.21", "O122": "H124 0.97"}, "bader_charges_e": {"C82": -2.75, "Si85": 2.72, "O121": -0.85, "O122": -0.87, "sum over the atoms from the gas": -0.48}, "moments_muB": {"cell": 0.0, "O122": 0.25}, "gap_eV": {"r²SCAN+rVV10": 2.22, "HSE06-D3(BJ)": 2.77}, "dipole_e_Å": -1.27, "other_bonds_since_the_reactants": "H119–O121 formed"}, {"state": "intermediate 1", "is": "a minimum", "energy_eV": -4.84, "lengths_Å": {"Si85–O121": 3.41, "C82–O122": 4.73, "O121–O122": 2.9, "Si85–C82": 1.88}, "stiff_vibrations_per_cm": [1630, 2180, 2189, 2210, 3691, 3844], "bonded_neighbours_Å": {"C82": "Si85 1.88, Si96 1.88, Si94 1.88, Si70 1.89", "Si85": "H109 1.49, C82 1.88, C73 1.88, C83 1.88", "O121": "H119 0.96, Si95 1.66", "O122": "H124 0.96, H123 0.97"}, "bader_charges_e": {"C82": -2.76, "Si85": 2.73, "O121": -1.48, "O122": -1.27, "sum over the atoms from the gas": -1.49}, "gap_eV": {"r²SCAN+rVV10": 2.82, "HSE06-D3(BJ)": 3.42}, "dipole_e_Å": -1.07, "other_bonds_since_the_reactants": "Si95–O121, H119–O121 and O122–H123 formed, and Si95–H119 and O121–H123 parted"}, {"state": "intermediate 2", "is": "a minimum", "energy_eV": 0.46, "lengths_Å": {"Si85–O121": 1.75, "C82–O122": 2.61, "O121–O122": 2.29, "Si85–C82": 2.77}, "other_bonds_since_the_reactants": "Si85–O122 and Si96–O122 formed"}, {"state": "saddle 2", "is": "a saddle", "energy_eV": 0.6, "lengths_Å": {"Si85–O121": 1.76, "C82–O122": 2.18, "O121–O122": 2.26, "Si85–C82": 2.97}, "angles_deg": {"O122–O121–Si85": 49, "C82–Si85–O121": 95, "O121–O122–C82": 107, "Si85–C82–O122": 35}, "stiff_vibrations_per_cm": [2134, 2187, 2218, 3585, 3825], "bonded_neighbours_Å": {"C82": "Si96 1.85, Si94 1.85, Si70 1.92", "Si85": "H109 1.49, O122 1.73, O121 1.76, C83 1.91, C73 2.06", "O121": "H123 0.96, Si85 1.76", "O122": "H124 0.98, Si85 1.73, Si96 2.23"}, "bader_charges_e": {"C82": -1.83, "Si85": 2.91, "O121": -1.43, "O122": -1.37, "sum over the atoms from the gas": -1.5}, "gap_eV": {"r²SCAN+rVV10": 0.78, "HSE06-D3(BJ)": 1.37}, "dipole_e_Å": -0.96, "other_bonds_since_the_reactants": "Si96–O122 formed"}, {"state": "the path's end", "is": "a minimum", "energy_eV": -0.3, "lengths_Å": {"Si85–O121": 1.71, "C82–O122": 1.47, "O121–O122": 2.18, "Si85–C82": 2.99}, "stiff_vibrations_per_cm": [1317, 2061, 2123, 2158, 3485, 3849], "bonded_neighbours_Å": {"C82": "O122 1.47, Si94 1.87, Si96 1.87, Si70 1.93", "Si85": "H109 1.51, O121 1.71, O122 1.75, C83 1.89, C73 1.91", "O121": "H123 0.96, Si85 1.71", "O122": "H124 0.98, C82 1.47, Si85 1.75"}, "bader_charges_e": {"C82": -1.53, "Si85": 2.97, "O121": -1.43, "O122": -1.37, "sum over the atoms from the gas": -1.46}, "gap_eV": {"r²SCAN+rVV10": 2.8, "HSE06-D3(BJ)": 3.41}, "dipole_e_Å": -0.88, "other_bonds_since_the_reactants": "Si85–O122 formed"}]}, "structures": {"about": "Positions in Å of the reacting groups and the atoms that hold them, with the vacuum along +z. The minima and saddles are r²SCAN+rVV10's. The slab is periodic in its plane, so two bonded atoms may be printed a cell apart.", "the path's start": "Si70 7.10 3.07 12.76; C73 9.76 4.61 14.65; C82 7.10 3.07 14.65; C83 7.10 6.15 14.65; Si85 7.99 4.61 15.28; Si94 5.33 3.07 15.25; Si96 7.99 1.54 15.27; H109 7.99 4.62 16.76; H119 5.32 6.14 16.76; O121 6.17 4.30 19.06; O122 7.09 3.17 18.96; H123 5.62 4.14 18.28; H124 6.76 2.62 19.69", "saddle 1": "Si70 7.10 3.08 12.77; C73 9.77 4.61 14.64; C82 7.10 3.08 14.66; C83 7.11 6.15 14.67; Si85 8.00 4.60 15.30; Si94 5.33 3.06 15.29; Si96 7.99 1.54 15.28; H109 8.08 4.59 16.78; H119 5.36 6.33 16.89; O121 5.82 5.41 17.53; O122 6.36 4.12 18.83; H123 5.00 4.96 17.80; H124 6.73 4.78 19.42", "saddle 2": "Si70 7.10 3.06 12.74; C73 9.78 4.67 14.71; C82 6.91 2.75 14.63; C83 7.09 6.17 14.75; Si85 8.17 5.12 15.92; Si94 5.23 3.08 15.33; Si96 8.00 1.42 15.32; H109 9.04 6.10 16.64; H119 5.06 6.31 16.75; O121 7.07 5.13 17.29; O122 8.16 3.43 16.29; H123 6.94 5.99 17.71; H124 7.60 3.33 17.08", "the path's end": "Si70 7.11 3.08 12.78; C73 9.82 4.68 14.74; C82 6.96 2.82 14.69; C83 7.12 6.22 14.74; Si85 8.33 5.23 15.80; Si94 5.18 2.99 15.22; Si96 7.97 1.34 15.23; H109 9.06 6.45 16.32; H119 5.25 6.14 16.78; O121 8.03 4.93 17.45; O122 7.55 3.66 15.74; H123 8.36 5.60 18.05; H124 7.21 3.44 16.63"}, "notes_on_the_results": {"doubts": ["It ends on a hexagonally stacked bilayer, which is one of this polytype's two sorts of terrace.", "Si85–C82 parted between intermediate 1 and intermediate 2, where no saddle was located, so the saddles given are those of other parts of the step.", "Intermediate 2 lies 5.29 eV above intermediate 1. No path up to it was converged, so a higher saddle may lie there.", "By intermediate 1, Si95–O121, H119–O121 and O122–H123 formed, and Si95–H119 and O121–H123 parted too. The equation doesn't show that, and the energies include it.", "The single point of saddle 1 has a force of 0.19 eV/Å, where the run that made its structure had 0.01. That run had no spin, and the single point has moments."]}, "run_times": ["search for the step's paths with the learned potential PET-MAD and D3(BJ) (124 atoms): 8,698 s on 16 vCPUs (AMD EPYC).", "starts for a second search with the learned potential PET-MAD and D3(BJ) (124 atoms): 494 s on 8 vCPUs (AMD EPYC).", "searches for saddles and their ends with a learned potential, and not DFT (124 atoms): 418 s on one shared H100.", "r²SCAN+rVV10 relaxation in VASP, with the learned potential PET-MAD choosing the steps, 5 runs (120 to 124 atoms): 227 to 381 s each on 32 vCPUs (AMD EPYC).", "r²SCAN+rVV10 single point in VASP, after a rough start in RPBE, 17 runs (120 to 124 atoms): 180 to 3,107 s each on 32 vCPUs (AMD EPYC, Intel Xeon).", "r²SCAN+rVV10 relaxation of a molecule in VASP, with the learned potential PET-MAD choosing the steps (4 atoms): 272 s on 8 vCPUs (AMD EPYC).", "r²SCAN+rVV10 single point of a molecule in VASP, after a rough start in RPBE (4 atoms): 99 s on 8 vCPUs (AMD EPYC).", "r²SCAN+rVV10 search for saddles and their ends in VASP, with the learned potential PET-MAD choosing the steps, 2 runs (124 atoms): 23,236 to 65,785 s each on 32 vCPUs (AMD EPYC, Intel Xeon).", "search for the lowest product with the learned potential PET-MAD and D3(BJ) (124 atoms): 625 s on 16 vCPUs (AMD EPYC).", "first guesses at the step's saddles with the learned potential PET-MAD and D3(BJ) (124 atoms): 610 s on 16 vCPUs (AMD EPYC).", "relaxations with a learned potential, and not DFT (124 atoms): 32 s on one shared H100.", "checks of the proposed structures with the learned potential PET-MAD and D3(BJ) (124 atoms): 24 s on 8 vCPUs (AMD EPYC).", "rev-vdW-DF2 single point of a molecule in VASP, after a rough start in RPBE (4 atoms): 37 s on 8 vCPUs (AMD EPYC).", "RPBE single point of a molecule in VASP, after a rough start in RPBE (4 atoms): 22 s on 8 vCPUs (AMD EPYC).", "HSE06-D3(BJ) single point of a molecule in VASP, after a rough start in RPBE (4 atoms): 30 s on 8 vCPUs (AMD EPYC).", "rev-vdW-DF2 single point in VASP, after a rough start in RPBE, 6 runs (120 to 124 atoms): 129 to 749 s each on 16 vCPUs (AMD EPYC).", "RPBE single point in VASP, after a rough start in RPBE, 6 runs (120 to 124 atoms): 119 to 1,112 s each on 16 vCPUs (AMD EPYC, Intel Xeon).", "HSE06-D3(BJ) single point in VASP, after a rough start in RPBE, 6 runs (120 to 124 atoms): 200 to 909 s each on 32 vCPUs (AMD EPYC, Intel Xeon).", "r²SCAN+rVV10 force constants by finite differences in VASP, 6 runs (120 to 124 atoms): 3,068 to 7,604 s each on 32 vCPUs (AMD EPYC, Intel Xeon).", "r²SCAN+rVV10 force constants by finite differences in VASP (4 atoms): 442 s on 8 vCPUs (AMD EPYC).", "search for open lines to the bond with the learned potential PET-MAD and D3(BJ) (124 atoms): 657 s on 16 vCPUs (Intel Xeon).", "search for an intact product with the learned potential PET-MAD and D3(BJ) (124 atoms): 497 s on 16 vCPUs (Intel Xeon)."]}